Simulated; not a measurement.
{"formula": "AgBiZnO4", "space_group": "Imma", "property": "Seebeck coefficient against doping and temperature", "of": {"carriers": "holes"}, "method": {"name": "Boltzmann equation at a constant relaxation time, on HSE06's bands with spin–orbit coupling, as our own script fitted them to its levels and r²SCAN's", "program": "The DFT code and BoltzTraP2 26.3.1", "known_error": "In our tests on five undoped semimetals at 300 K, it had the wrong sign in two, and missed the measured coefficients by 8 to 79 μV/K, while it gave another, Fe₂VAl, a false gap of about 1 eV. In later tests with the DFT code on ScAs and WSi₂, whose bands overlap by over 1 eV, it had the right signs, and missed their small coefficients by up to 7 μV/K. In our tests on 16 doped crystals with gaps under 1 eV in r²SCAN, it missed 66 measured coefficients by 20 μV/K in the median, and nine in ten by under 70."}, "notes": ["BoltzTraP2 interpolated the bands from 196 k-points that symmetry leaves distinct, and misses further points near the edges by about 2 meV.", "The undoped values hang on the gap, and the coefficient above all on the assumption that electrons and holes have the same relaxation time. At 300 K they hold only for a perfect crystal, since a real one's defects can outnumber so few carriers.", "Each mass is that of one parabolic band with as many holes and the same conductivity or Seebeck coefficient. Those are of the holes alone, and count the undoped crystal's own among them.", "The values without an axis are for grains of all orientations side by side.", "While one sign of carrier conducts, the coefficient depends on how the relaxation time changes with energy, and not on its length. The second set of values has scattering in proportion to the density of states, which in doped crystals missed measurements by more, nearly always falling short, and sometimes had the wrong sign.", "Doping only moves the Fermi level in the static crystal's bands, which is crude at 10²¹ per cm³. Phonon drag and polarons are left out, and whether the crystal can be so doped or so heated isn't calculated.", "The remaining notes are on the crystal's structure and ground state.", "r²SCAN puts Cu's and Ag's filled d levels too high, so such a compound's gap is typically 0.8 to 1.5 eV too narrow, and can close."], "caution": "Some of these results are doubtful; see the notes after them.", "values": {"net_doping_per_cm3": [1e+18, 1e+19, 1e+20, 1e+21], "seebeck_coefficient_microvolt_per_K": {"300 K": [722, 566, 369, 176], "600 K": [-256, -122, 394, 233], "900 K": [-188, -187, 5, 254]}, "seebeck_coefficient_with_scattering_by_density_of_states_microvolt_per_K": {"300 K": [-579, 434, 321, 142], "600 K": [-255, -326, -394, 158], "900 K": [-163, -176, -264, -244]}, "seebeck_coefficient_by_axis_microvolt_per_K": {"a": {"300 K": [725, 556, 358, 163], "600 K": [-247, -84, 382, 213], "900 K": [-185, -182, 16, 233]}, "b": {"300 K": [736, 575, 377, 182], "600 K": [-251, -88, 408, 243], "900 K": [-190, -185, 45, 272]}, "c": {"300 K": [702, 574, 377, 190], "600 K": [-266, -179, 393, 248], "900 K": [-190, -192, -41, 258]}}, "conductivity_over_relaxation_time_1e18_per_ohm_m_s": {"300 K": [0.0061, 0.059, 0.58, 5.3], "600 K": [0.34, 0.18, 0.43, 3.9], "900 K": [1.8, 1.6, 0.84, 3.3]}, "conductivity_over_relaxation_time_by_axis_1e18_per_ohm_m_s": {"a": {"300 K": [0.0079, 0.077, 0.76, 6.7], "600 K": [0.32, 0.18, 0.5, 4.4], "900 K": [1.7, 1.5, 0.83, 3.4]}, "b": {"300 K": [0.0055, 0.054, 0.53, 5.0], "600 K": [0.28, 0.16, 0.42, 3.9], "900 K": [1.6, 1.4, 0.77, 3.4]}, "c": {"300 K": [0.0048, 0.046, 0.45, 4.2], "600 K": [0.42, 0.21, 0.38, 3.5], "900 K": [2.2, 1.9, 0.91, 3.1]}}, "undoped_seebeck_coefficient_microvolt_per_K": {"300 K": -510, "600 K": -258, "900 K": -188}, "undoped_seebeck_coefficient_with_scattering_by_density_of_states_microvolt_per_K": {"300 K": -547, "600 K": -246, "900 K": -161}, "undoped_seebeck_coefficient_by_axis_microvolt_per_K": {"a": {"300 K": -476, "600 K": -251, "900 K": -185}, "b": {"300 K": -498, "600 K": -256, "900 K": -190}, "c": {"300 K": -541, "600 K": -266, "900 K": -190}}, "undoped_conductivity_over_relaxation_time_1e18_per_ohm_m_s": {"300 K": 0.0041, "600 K": 0.38, "900 K": 1.9}, "undoped_conductivity_over_relaxation_time_by_axis_1e18_per_ohm_m_s": {"a": {"300 K": 0.0038, "600 K": 0.36, "900 K": 1.8}, "b": {"300 K": 0.0033, "600 K": 0.31, "900 K": 1.6}, "c": {"300 K": 0.0052, "600 K": 0.47, "900 K": 2.2}}, "undoped_carriers_of_each_sign_per_cm3": {"300 K": 3.8e+16, "600 K": 3.9e+18, "900 K": 2.2e+19}, "fermi_level_below_the_valence_band_top_eV": {"300 K": [-0.17, -0.11, -0.05, 0.02], "600 K": [-0.32, -0.27, -0.16, -0.04], "900 K": [-0.4, -0.38, -0.28, -0.1]}, "conductivity_mass_in_electron_masses": {"300 K": [4.8, 4.8, 4.8, 5.3], "600 K": [6.7, 6.7, 6.8, 7.2], "900 K": [8.4, 8.4, 8.4, 8.8]}, "seebeck_mass_in_electron_masses": {"300 K": [8.2, 8.2, 8.2, 7.8], "600 K": [6.7, 6.7, 6.6, 6.4], "900 K": [5.8, 5.8, 5.8, 5.6]}, "highest_power_factor_over_relaxation_time_1e10_W_per_m_K2_s": {"300 K": 16, "600 K": 21, "900 K": 21}, "doping_at_that_power_factor_per_cm3": {"300 K": 1e+21, "600 K": 1e+21, "900 K": 1e+21}, "seebeck_coefficient_at_that_power_factor_microvolt_per_K": {"300 K": 179, "600 K": 233, "900 K": 254}, "gap_of_these_bands_eV": 0.37}, "structure": {"cell": {"a": 6.229, "b": 6.68, "c": 9.258}, "sites": [["Ag", "4e", 0, 0.25, 0.657], ["Bi", "4a", 0, 0, 0], ["Zn", "4c", 0.25, 0.25, 0.25], ["O", "8h", 0, 0.0414, 0.2242], ["O", "8i", 0.2252, 0.25, 0.0069]], "relaxed_in": "r²SCAN", "starting_structure": "a calculated one from the Alexandria database"}, "ground_state": {"method": "r²SCAN", "program": "dft", "energy_above_hull_meV_per_atom": 80, "magnetic_order": "none"}, "notes_on_the_results": {"notes": ["The bands are r²SCAN's, corrected by a fit to HSE06's own levels at 62 k-points. Near the edges the fit misses a point that is left out of it by about 7 meV, on average.", "The bands have a gap of 0.37 eV, against an overlap of 0.06 eV in r²SCAN with spin–orbit coupling.", "Within 0.3 eV of their top, the valence bands have maxima at the zone-boundary point k = (0.5, 0, 0.5) (2 valleys), at the zone-boundary point k = (0, 0.5, 0.5) (one valley, 0.03 eV lower), at a point near k = (0.19, 0.17, 0) (4 valleys, 0.11 eV lower) and at a point near k = (0, 0, 0.36) (2 valleys, 0.19 eV lower). Here k is in the reciprocal axes of the conventional cell. Valleys with a barrier of under 15 meV between them count as one.", "If the real crystal has a gap, even HSE06 may leave it too narrow or closed, since the structure was relaxed without one, which can move the bonds that set it.", "The undoped crystal's own electrons and holes change the coefficient by 10 μV/K or more up to 10¹⁸ per cm³ at 300 K, up to 10²⁰ at 600 K and up to 10²¹ at 900 K, and the second set's often at heavier doping and lower temperature too. Those values, of which some even have their sign reversed, hang on the gap, and on giving electrons and holes the same relaxation time.", "The highest power factor is sought among the dopings of 10¹⁷ to 10²¹ per cm³ that give the coefficient the carriers' own sign, and leave the Fermi level within 0.5 eV of the gap. At 600 and 900 K it is still rising at one of those limits.", "The remaining notes are on the crystal's structure and ground state.", "Spin–orbit coupling takes the ground state's density of states at the Fermi level from 0.08 to 0.00 per eV per atom."]}, "run_times": {"this_property": ["r²SCAN+SOC single point with band energies, 7 runs (14 atoms, 288 k-points): from 19 s (bands at 8 k-points) to 71 s (bands at 18 k-points) on 16 vCPUs (Intel Xeon), summing to 5.0 min.", "Gaussian-process model of a hybrid's correction to the bands, 5 runs: 1 to 3 s each on 4 vCPUs (AMD EPYC), summing to 10 s.", "HSE06+SOC single point with band energies, 5 runs (14 atoms, 3×3×3 k-mesh, light settings): from 86 s (bands at 9 k-points) to 2.5 min (bands at 12 k-points) on 16 vCPUs (Intel Xeon), summing to 10 min.", "BoltzTraP2, band interpolation and Boltzmann transport (14 atoms, 8 bands, 196 irreducible k-points): 10 s on 4 vCPUs (AMD EPYC).", "BoltzTraP2, band interpolation and search for valleys (14 atoms, 8 bands, 196 irreducible k-points): 9 s on 4 vCPUs (AMD EPYC).", "Together these used 4.1 vCPU-hours."]}}